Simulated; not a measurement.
{"subject": "Diffusion of one Pd adatom on one layer of pseudomorphic Pd on Ru(0001)", "series": ["Adatoms on one layer of pseudomorphic Pd on Ru(0001), in which the adatom changes", "Pd adatoms on Ru(0001), with a pseudomorphic cap beneath them, in which the cap changes"], "substrate": "The cell has Pd₁₆Ru₄₈ and one adatom, in 10.79 × 10.79 Å at 60°, and is 21.9 Å high. It was cut from the hcp crystal (a = 2.697 Å in r²SCAN+rVV10, and r²SCAN+rVV10's c/a of 1.577), with close-packed rows along x, and its lowest 32 atoms are held. The added element's arrangement is a chosen model, begun on the sites that continue the metal's own stacking, and wasn't compared with others, such as mixed, clustered or misfitted ones. The clean slab was relaxed in each semilocal method, also from one random shake, which found nothing lower by over 0.02 eV. No other reconstruction was tried, whatever the real face does.", "method": {"r²SCAN+rVV10": "Plane-wave PAW in the DFT code, with a cutoff of 450 eV (the middle of a smooth one), 3 × 3 k-points centred on Γ, Gaussian smearing of 0.15 eV extrapolated to zero, and a dipole correction. Sites and saddles were run without spin, unless a test of each found a lower magnetic state. Each site and saddle is converged to 0.03 eV/Å on DFT's own forces, and each saddle's DFT curvature along its path is negative or nearly zero, unless a doubt says otherwise. Forces had an SCF tolerance of 1e-6 eV an atom, which is looser than the default. Each energy had the default, and the program's search for lower electronic states.", "PBEsol": "Converged in the same way at its own lattice constant (-0.2%), with a cutoff of 420 eV. Its points began at r²SCAN+rVV10's, and it had no search of its own for other sites or paths.", "RPBE": "Converged in the same way at its own lattice constant (+1.4%), with a cutoff of 420 eV. Its points began at r²SCAN+rVV10's, and it had no search of its own for other sites or paths.", "search": "The learned potential PET-MAD-S v1.6.0, corrected to this case's 11 r²SCAN+rVV10 points, proposed the structures. From 6 unlike places it found 2 sites and traced 1 path between sites, and 4 exchanges with one surface atom, of which DFT followed the lowest if it came within about 0.6 eV of the hops. Every energy here is DFT's, but which sites a saddle joins, and the stability of each point in other directions, rest on that corrected potential. An exchange that DFT didn't follow can still end far below the adatom's lowest site.", "left_out": "The energies have no zero-point or thermal part, and no spin–orbit coupling. The cell is neutral, and the surface has no defects but those named."}, "known_errors": ["No measurement on a strained, capped, alloyed or partly covered metal was compared. Against 87 measured barriers on flat faces, mostly of metals, r²SCAN+rVV10's median error is 26% (0.08 eV), more often too high than too low, which misses our mark of 20%. Between cases that share an adatom or a substrate and differ by over 0.1 eV, it has the right order in 169 of 186 pairs, with a mean error of 47% of the mean difference. The measurements have errors too, and those of different laboratories sometimes differ severalfold. On the 67 that all three have, the median errors are 25% in r²SCAN+rVV10, 26% in PBEsol and 19% in RPBE.", "Against 26 measured adsorption energies of metal atoms, nearly all on metals, r²SCAN+rVV10's median error is 26% (0.53 eV; always guessing the measured median gives 15%), and it binds too strongly in 21. That misses our mark of 10%.", "A harder search from other starts, begun on another potential, was made for 24 random cases of this sort. It changed none of 31 barriers by over 0.03 eV, and 2 more had a value in only one of the searches. Rearranged structures are only met by chance, and it met one over 0.1 eV below the usual search's lowest in 1 of those cases. In one its lowest site was 1.6 eV (20%) higher.", "In 15 random cases on flat metals, two more layers with a finer k-mesh and more vacuum changed barriers by a mean of 0.01 eV (2% of their mean size) and at most 0.03 eV, and adsorption energies by a mean of 0.04 eV (1% or less of their mean size) and at most 0.14 eV. In 1 case the larger cell gave no barrier. In one more the two cells' lowest sites were unlike structures, 2.8 eV apart.", "In 11 random cases on flat metals, a wider cell changed barriers by a mean of 0.01 eV (3% of their mean size) and at most 0.07 eV, and adsorption energies by a mean of 0.04 eV (1% of their mean size) and at most 0.11 eV. In one more the two cells' lowest sites were unlike structures, 1.1 eV apart."], "meanings": "An adsorption energy is from the clean slab and the free atom, and is negative where the atom binds. A barrier for hopping is the highest saddle on the lowest route that was found from the adatom's lowest site to a copy of it, less that site's energy. A structure counts as rearranged, and not as a site, if an atom of the slab has left its place, or if the adatom lies over 2 Å below where it would touch the slab from above (by covalent radii).", "energies_eV": {"barrier for hopping, in the easiest direction": {"r²SCAN+rVV10": 0.088, "PBEsol": 0.092, "RPBE": 0.074}, "adsorption energy": {"r²SCAN+rVV10": -3.124, "PBEsol": -3.082, "RPBE": -2.085}}, "agreement_between_methods": ["The barrier for hopping spans 0.018 eV among these 3 methods, or 21% of their mean size.", "The adsorption energy spans 1.039 eV among these 3 methods, or 38% of their mean size.", "They agree on the sign of each energy that more than one of them gives."], "rates_per_second": {"about": "At 25, 100, 250 and 400 °C, for crossing one copy of that saddle from the site that its barrier counts from, by transition-state theory with no tunnelling or recrossing. Every method takes r²SCAN+rVV10's prefactors, which treat the adatom alone, on a held slab, as a quantum harmonic oscillator. The prefactors haven't been checked against measurements, and an error of 0.1 eV in a barrier changes a rate 49-fold at 25 °C and 5.6-fold at 400 °C.", "hopping, in the easiest direction": {"prefactor": "1.5e12, 1.5e12, 1.5e12, 1.5e12 (from vibrations of 2.0, 2.1 and 4.9 THz at the site, and 2.7 and 4.9 THz across the saddle)", "note": "The barrier is under 3 kT from 25 °C in RPBE, and from 100 °C in r²SCAN+rVV10 and PBEsol. The motion is then no longer by separate hops, and the rate is only a scale.", "r²SCAN+rVV10": "5.0e10, 1.0e11, 2.2e11, 3.4e11", "PBEsol": "4.3e10, 8.9e10, 2.0e11, 3.2e11", "RPBE": "8.7e10, 1.6e11, 3.0e11, 4.3e11", "fastest_over_slowest": "2, 1.8, 1.5, 1.4"}}, "routes_in_r²SCAN+rVV10": {"barrier for hopping, in the easiest direction": "Routes of this height span the whole plane. On the corrected potential one of them has 2 moves, of 1.6 and 1.6 Å, and advances by (-1.4, 2.3) Å."}, "sites_and_saddles_in_r²SCAN+rVV10": {"lowest site": {"place": "an fcc hollow (above no atom of the second layer)", "nearest_neighbours_A": "3 Pd at 2.60", "height_over_the_clean_slab's_outermost_atom_A": 2.04, "most_displaced_atom_of_the_slab": "Pd, by 0.03 Å", "adatom's_Bader_charge_e": 0.0, "adatom's_Hirshfeld_moment_muB": 0.0, "change_in_the_work_function_eV": -0.3, "atoms_around_the_adatom_A": "Pd 0.00 0.00 0.00; Pd 1.36 0.79 -2.07; Pd 0.00 -1.58 -2.07; Pd -1.36 0.79 -2.07; Pd 2.69 -1.55 -2.02; Pd 0.00 3.11 -2.02; Pd -2.69 -1.55 -2.02"}, "saddle of the hop": {"energy_over_the_lowest_site_eV": 0.088, "place": "a bridge", "nearest_neighbours_A": "2 Pd at 2.53, 1 Pd at 3.03", "height_over_the_clean_slab's_outermost_atom_A": 2.04, "most_displaced_atom_of_the_slab": "Pd, by 0.09 Å", "adatom's_Bader_charge_e": 0.0, "adatom's_Hirshfeld_moment_muB": 0.0, "change_in_the_work_function_eV": -0.29, "adatom's_rough_share_of_the_motion_along_the_path": 0.98, "atoms_around_the_adatom_A": "Pd 0.00 0.00 0.00; Pd -0.69 1.21 -2.12; Pd 0.70 -1.20 -2.12; Pd -1.99 -1.15 -1.99; Pd 2.00 1.15 -1.99; Pd -3.37 1.17 -2.03; Pd -0.67 -3.51 -2.03; Pd 0.68 3.51 -2.03; Pd 3.38 -1.17 -2.03"}, "other site 1": {"energy_over_the_lowest_site_eV": 0.008, "place": "an hcp hollow (above an atom of the second layer)", "nearest_neighbours_A": "3 Pd at 2.60", "height_over_the_clean_slab's_outermost_atom_A": 2.04, "most_displaced_atom_of_the_slab": "Pd, by 0.04 Å", "adatom's_Bader_charge_e": 0.0, "adatom's_Hirshfeld_moment_muB": 0.0, "change_in_the_work_function_eV": -0.3, "atoms_around_the_adatom_A": "Pd 0.00 0.00 0.00; Pd 1.36 -0.79 -2.07; Pd 0.00 1.58 -2.07; Pd -1.37 -0.79 -2.07; Pd 0.00 -3.11 -2.02; Pd 2.69 1.56 -2.02; Pd -2.70 1.56 -2.02"}}, "clean_surface": {"work_function_eV": {"r²SCAN+rVV10": 5.1, "PBEsol": 5.16, "RPBE": 4.85}, "top_layer's_d_band_centre_from_the_Fermi_level_eV": {"r²SCAN+rVV10": {"Pd": -2.31}}}, "free_atom": {"moment_muB": {"r²SCAN+rVV10": 0.0, "PBEsol": 0.0, "RPBE": 0.0}}, "run_times": ["r²SCAN+rVV10 relaxation of a bulk metal in the DFT code (2 atoms): 12 s on 8 vCPUs (AMD EPYC).", "r²SCAN+rVV10 relaxation of a clean slab (64 atoms): 347 s on 16 vCPUs (AMD EPYC).", "search for sites and paths on the learned potential PET-MAD-S v1.6.0 (65 atoms): 176 s on 8 vCPUs (Intel Xeon).", "r²SCAN+rVV10 single points that steer the search in the DFT code, 3 runs (65 atoms): 97 to 304 s each on 16 vCPUs (AMD EPYC, AMD EPYC 9755, Intel Xeon).", "search for sites and paths on the learned potential PET-MAD-S v1.6.0, corrected to the DFT points so far, 2 runs (65 atoms): 140 to 187 s each on 8 vCPUs (AMD EPYC, Intel Xeon).", "r²SCAN+rVV10 points that settle a minimum, and its search for lower states, in the DFT code, 2 runs (65 atoms): 485 to 811 s each on 16 vCPUs (AMD EPYC, Intel Xeon).", "r²SCAN+rVV10 points that settle a saddle, and its search for lower states, in the DFT code (65 atoms): 618 s on 16 vCPUs (Intel Xeon).", "r²SCAN+rVV10 single point of a clean slab, with the search for lower states, in the DFT code (64 atoms): 440 s on 16 vCPUs (AMD EPYC).", "r²SCAN+rVV10 states of a free atom in the DFT code (1 atoms): 108 s on 8 vCPUs (AMD EPYC).", "r²SCAN+rVV10 single points for the adatom's vibrations in the DFT code, 2 runs (65 atoms): 208 to 236 s each on 16 vCPUs (AMD EPYC).", "PBEsol relaxation of a bulk metal in the DFT code (2 atoms): 8 s on 8 vCPUs (AMD EPYC).", "PBEsol relaxation of a clean slab, 2 runs (64 atoms): 16 to 189 s each on 16 vCPUs (AMD EPYC).", "PBEsol single point of a clean slab, with the search for lower states, in the DFT code (64 atoms): 183 s on 16 vCPUs (AMD EPYC).", "PBEsol states of a free atom in the DFT code (1 atoms): 14 s on 8 vCPUs (AMD EPYC).", "PBEsol points that settle a minimum, and its search for lower states, in the DFT code, 2 runs (65 atoms): 245 to 289 s each on 16 vCPUs (AMD EPYC, Intel Xeon).", "PBEsol points that settle a saddle, and its search for lower states, in the DFT code (65 atoms): 233 s on 16 vCPUs (AMD EPYC).", "RPBE relaxation of a bulk metal in the DFT code (2 atoms): 8 s on 8 vCPUs (AMD EPYC).", "RPBE relaxation of a clean slab, 2 runs (64 atoms): 16 to 186 s each on 16 vCPUs (AMD EPYC).", "RPBE single point of a clean slab, with the search for lower states, in the DFT code (64 atoms): 192 s on 16 vCPUs (AMD EPYC).", "RPBE states of a free atom in the DFT code (1 atoms): 18 s on 8 vCPUs (AMD EPYC).", "RPBE points that settle a minimum, and its search for lower states, in the DFT code, 2 runs (65 atoms): 228 to 266 s each on 16 vCPUs (AMD EPYC, Intel Xeon).", "RPBE points that settle a saddle, and its search for lower states, in the DFT code (65 atoms): 302 s on 16 vCPUs (Intel Xeon)."]}